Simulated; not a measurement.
{"formula": "Au6SnBi", "space_group": "Pmm2", "property": "electric field gradients and quadrupole couplings", "method": {"name": "r²SCAN", "program": "dft", "known_error": "These runs use's own PAW data, which differ from the ground state's."}, "notes": ["Spin–orbit coupling is left out, which can move the gradients at and beside Au, Sn and Bi. In our tests it moved some heavy elements' by next to nothing, and Bi's in Bi₂Se₃ by over half."], "caution": "Some of these results are doubtful; see the notes after them.", "structure": {"cell": {"a": 4.429, "b": 6.24, "c": 5.92}, "sites": [["Au", "1a", 0, 0, 0], ["Au", "1d", 0.5, 0.5, 0.4686], ["Au", "2g", 0, 0.247, 0.5913], ["Au", "2h", 0.5, 0.269, 0.9103], ["Sn", "1b", 0, 0.5, 0.1269], ["Bi", "1c", 0.5, 0, 0.3626]], "relaxed_in": "r²SCAN", "starting_structure": "a calculated one from the Alexandria database"}, "values": {"sites": {"Au1": {"Vzz_1e21_V_per_m2": 9.68, "asymmetry": 0.46, "isotope": "197Au", "quadrupole_coupling_size_MHz": 128, "highest_NQR_line_MHz": 66.3}, "Au2": {"Vzz_1e21_V_per_m2": 10.7, "asymmetry": 0.89, "isotope": "197Au", "quadrupole_coupling_size_MHz": 141, "highest_NQR_line_MHz": 79.3}, "Au3": {"Vzz_1e21_V_per_m2": 11.4, "asymmetry": 0.45, "isotope": "197Au", "quadrupole_coupling_size_MHz": 151, "highest_NQR_line_MHz": 77.8}, "Au4": {"Vzz_1e21_V_per_m2": 9.43, "asymmetry": 0.74, "isotope": "197Au", "quadrupole_coupling_size_MHz": 125, "highest_NQR_line_MHz": 67.8}, "Sn": {"Vzz_1e21_V_per_m2": -8.98, "asymmetry": 0.16}, "Bi": {"Vzz_1e21_V_per_m2": -19.7, "asymmetry": 0.72, "Vzz_axis": "along a", "isotope": "209Bi", "quadrupole_coupling_size_MHz": 201, "highest_NQR_line_MHz": 32.1}}}, "ground_state": {"method": "r²SCAN", "program": "dft", "energy_above_hull_meV_per_atom": 61, "magnetic_order": "none"}, "notes_on_the_results": {"notes": ["The gradients are for atoms at rest. Vzz is the tensor's principal value of largest size. A coupling is the size of eQVzz/h, for the isotope's tabulated quadrupole moment Q (Stone, IAEA, INDC(NDS)-0833, 2021, and for Bi arXiv:2503.19488). A site's number counts its element's sites in the structure's order.", "By Löwdin's projections in the DFT code, Bi's p orbital along the axis of Vzz holds 1.13 electrons, and the two across it 1.06 each on average. These counts move charge from anions to cations, so they compare only between sites with like neighbours, and to about 0.03 electron. In our tests an imbalance of under 0.2 electron followed the gradient poorly.", "The gradient at Au1, Au2, Au3 and Au4 is less sure than the known error says. Those of linear gold(I) were 11 to 38% too small, and those of square-planar gold(III) up to 1.9 mm/s off, most of all where the measured one is near zero.", "At Au1, Au2, Au3, Au4 and Sn, a coarser mesh of k-points may change the gradient by up to a quarter, or by 0.04 × 10²¹ V/m² where it is small.", "Where the asymmetry is near 1, Vzz's sign and axis say little."]}, "run_times": {"this_property": ["r²SCAN single point with electric field gradients (8 atoms, 2,340 k-points): 2.1 min on 4 vCPUs (Intel Xeon).", "r²SCAN single point with electric field gradients on a coarser k-mesh as a check (8 atoms, 1,120 k-points): 3.8 min on 4 vCPUs (Intel Xeon).", "r²SCAN single point (8 atoms, 560 k-points): 1.9 min on 4 vCPUs (Intel Xeon).", "Together these used 31 vCPU-minutes."]}}